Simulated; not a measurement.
{"formula": "SrCu2Ge", "space_group": "P6_3/mmc", "property": "optical response and colour of a metal", "method": {"name": "r²SCAN", "program": "dft", "known_error": "In our tests on 21 metals, its reflectance near 633 nm missed the measured one by 4 percentage points in the median, but by 19 to 28 in copper, TiN and AuAl₂, and in an earlier test by 38 in VN."}, "notes": ["The spectrum is that of independent particles, without local fields or spin–orbit coupling. The free electrons' damping isn't calculated, but taken as 0.1 eV. The transitions between bands are smeared by 0.1 eV, and their lifetimes, which would smooth peaks and dips, are left out.", "A reflectance is a flat surface's at normal incidence, and the colour is that of its mirror reflection in daylight. They and ε are means over polarisations. The film is free-standing and has that mean ε, and the sunlight is AM1.5G. The sphere is far smaller than the wavelength, and a value for a range is a mean over photon energy.", "r²SCAN puts the filled d bands of Cu too high, so any transitions from them begin too low, in a true metal by some tenths of an eV.", "The lowest plasmon is taken as the first energy at which ε₁ rises through zero with an ε₂ under 2, or under 5 if that zero is sharp. The strongest peak of energy loss can lie far higher. Over 8 eV ε₁ often grazes zero, so the plasmon can be many eV wide, and another zero could have counted. Its energy hasn't been tested against measurement."], "values": {"unscreened_plasma_energy_of_free_electrons_eV": 4.87, "least_unscreened_plasma_energy_over_polarisations_eV": 3.2, "polarisation_of_plasmon_and_onset": "across c", "lowest_plasmon_eV": 12.19, "interband_onset_eV": null, "reflectance_percent": {"450 nm": 44, "550 nm": 48, "633 nm": 58, "650 nm": 59}, "permittivity_at_633_nm": {"ε1": -4.7, "ε2": 14}, "interband_ε2": {"0.5 eV": 24, "0.75 eV": 15, "1 eV": 17, "1.25 eV": 15, "1.5 eV": 12, "2 eV": 12, "3 eV": 7.7, "5 eV": 5.3}, "plasmonic_quality_−ε1/ε2_at_633_nm": 0.34, "colour_CIELAB": {"L*": 76, "a*": 6, "b*": 5, "C*": 8}, "sunlight_absorbed_by_an_opaque_piece_percent": 45, "daylight_through_a_10_nm_film_percent": 40, "width_of_hyperbolic_range_eV": 0.0, "absorption_of_a_small_sphere_in_water_um2_per_um3": {"400 to 700 nm": 24, "700 to 1350 nm": 5.6}, "mean_interband_ε2_from_800_to_2500_nm": 16}, "structure": {"cell": {"a": 4.209, "c": 10.588}, "sites": [["Sr", "2c", "1/3", "2/3", 0.25], ["Cu", "4f", "1/3", "2/3", 0.5383], ["Ge", "2a", 0, 0, 0]], "relaxed_in": "r²SCAN", "starting_structure": "a calculated one from the Alexandria database"}, "ground_state": {"method": "r²SCAN", "program": "dft", "energy_above_hull_meV_per_atom": 66, "magnetic_order": "none"}, "notes_on_the_results": {"notes": ["The free electrons' plasma energy is 4.87 eV (5.5 across c and 3.2 along c). The plasmon is given for light polarised across c, where the crystal conducts best. That polarisation's ε₁ first rises through zero at 3.72 eV, but with an ε₂ of 7.1 that is too damped to count as a plasmon. The lowest zero that is sharp, or has little loss, is the plasmon at 12.19 eV. By axis, the lowest plasmons are: none under 8 eV (a zero at 3.72 eV is too damped) across c and 0.86 eV along c.", "Up to 8 eV, the mean ε₂ of the transitions between bands has local peaks of 15 at 1.8 eV and 4.8 at 6.4 eV. For light polarised across c, the ε₂ of the transitions between bands is already over 1 at 0.3 eV, the lowest energy that is looked at, so no onset is given. A clear window, in which it stays under 1 just above the plasmon, is looked for only where the plasmon lies under 5 eV.", "At 633 nm, by axis, ε is −7.6 + 12i across c and 1.2 + 18i along c. Depending on the polarisation, it reflects 61% across c and 51% along c, a contrast of 11 points by the unrounded values.", "The absorption of a small sphere of it in water has no strong, clear peak between 0.5 and 5 eV, but rises to 86 μm² per μm³ by 5 eV. The sphere's plasmon needs ε₁ near −3.5 and a small ε₂.", "From 0.87 eV to 3.71 eV, ε₁ is negative for one polarisation and positive for another, and that is the widest of several such stretches. But to count as hyperbolic it has to be larger in size than ε₂ in both, and no such range is 0.05 eV wide. Within that stretch it comes nearest at 1.32 eV, where ε is −16 + 19i across c and 9.2 + 5.1i along c."]}, "run_times": {"this_property": ["r²SCAN single point with independent-particle optics (8 atoms, 400 k-points, 121 bands, k·p interpolation between the k-points): 73 s on 4 vCPUs (Intel Xeon)."]}}